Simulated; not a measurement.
{"formula": "ZnSiSb2", "space_group": "I-42d", "property": "Raman spectrum", "method": {"name": "harmonic modes at Γ, from force constants by displacements in r²SCAN+rVV10, and Born charges and Raman tensors by perturbation theory in r²SCAN, with Placzek's formula for a powder's areas at 532 nm and 300 K, off resonance", "program": "The DFT code, with our own scripts for the modes, their symmetries and their areas", "known_error": "In our tests on 40 insulators, half of 110 measured Raman lines were met within 1.4%, and nine in ten within 7%; the line of largest area was the one that is measured strongest in 8 of 10 crystals (whose spectra we took from memory), and no efficiency was set against a measured one."}, "notes": ["Strongest means of largest area. Widths aren't calculated, and a narrow line may stand taller.", "Only a few kinds of bond are examined in naming a mode's motion, so it may also stretch others.", "Polar modes are given at their transverse frequencies, with only the Raman area that is scattered within about 15 cm⁻¹ of those. Their longitudinal and oblique waves scatter at other frequencies, and are left out of the lines, the total and the shares.", "The values leave out spin–orbit coupling.", "The remaining notes are on the crystal's structure and ground state.", "Without spin–orbit coupling, a narrow gap in r²SCAN+rVV10 of a compound of Sb, Te, Hg or Tl can be too wide as well as too narrow.", "With spin–orbit coupling a gap in r²SCAN+rVV10 is usually too narrow, so it needn't be nearer the real one than the gap without."], "caution": "Some of these results are doubtful; see the notes after them.", "structure": {"cell": {"a": 6.038, "c": 11.898}, "sites": [["Zn", "4a", 0, 0, 0], ["Si", "4b", 0, 0, 0.5], ["Sb", "8d", 0.2541, 0.25, 0.125]], "relaxed_in": "r²SCAN+rVV10", "starting_structure": "a calculated one from the Alexandria database"}, "values": {"lines_allowed_by_symmetry": 13, "strongest_line_cm-1": 90, "strongest_line_percent_of_area": 26, "strongest_line_efficiency_1e-9_per_cm_per_sr": 6800, "total_efficiency_1e-9_per_cm_per_sr": 26000, "lines": [{"frequency_cm-1": 58, "symmetry": "E", "area_percent_of_strongest": 8, "kinetic_energy_and_motion": "Sb 63%, Zn 34%"}, {"frequency_cm-1": 88, "symmetry": "B2", "area_percent_of_strongest": 1, "kinetic_energy_and_motion": "Sb 63%, Zn 27%"}, {"frequency_cm-1": 89, "symmetry": "B1", "area_percent_of_strongest": 34, "kinetic_energy_and_motion": "Sb 56%, Zn 39%"}, {"frequency_cm-1": 90, "symmetry": "E", "area_percent_of_strongest": 100, "kinetic_energy_and_motion": "Sb 80%"}, {"frequency_cm-1": 145, "symmetry": "A1", "area_percent_of_strongest": 50, "kinetic_energy_and_motion": "Sb 100%"}, {"frequency_cm-1": 180, "symmetry": "E", "area_percent_of_strongest": 31, "kinetic_energy_and_motion": "Zn 77%, Sb 20%; stretches Zn–Sb"}, {"frequency_cm-1": 196, "symmetry": "B1", "area_percent_of_strongest": 6, "kinetic_energy_and_motion": "Zn 61%, Sb 39%; stretches Zn–Sb"}, {"frequency_cm-1": 201, "symmetry": "E", "area_percent_of_strongest": 8, "kinetic_energy_and_motion": "Zn 60%, Sb 40%; stretches Zn–Sb"}, {"frequency_cm-1": 206, "symmetry": "B2", "area_percent_of_strongest": 2, "kinetic_energy_and_motion": "Zn 53%, Sb 47%; stretches Zn–Sb"}, {"frequency_cm-1": 329, "symmetry": "B2", "area_percent_of_strongest": 77, "kinetic_energy_and_motion": "Si 82%, Sb 18%; stretches Si–Sb"}, {"frequency_cm-1": 330, "symmetry": "E", "area_percent_of_strongest": 11, "kinetic_energy_and_motion": "Si 89%; stretches Si–Sb"}, {"frequency_cm-1": 344, "symmetry": "B1", "area_percent_of_strongest": 1, "kinetic_energy_and_motion": "Si 94%; stretches Si–Sb"}, {"frequency_cm-1": 346, "symmetry": "E", "area_percent_of_strongest": 52, "kinetic_energy_and_motion": "Si 86%; stretches Si–Sb"}], "optical_modes_by_where_symmetry_allows_them": {"Raman": "A1 + 3B1", "Raman and infrared": "3B2 + 6E", "neither Raman nor infrared": "2A2"}, "mean_electronic_permittivity": 14.19}, "ground_state": {"method": "r²SCAN+rVV10", "program": "dft", "energy_above_hull_meV_per_atom": 40, "magnetic_order": "none"}, "notes_on_the_results": {"notes": ["The line at 329 cm⁻¹ is 77% as strong as the strongest, so the calculation's error could make them change places.", "A spectrum might not resolve the strongest and the line at 89.5 cm⁻¹. As one line, they would have an efficiency of 9125 × 10⁻⁹ per cm and steradian, but only vibrations that symmetry makes equal count as one line here.", "With a least direct gap of only 1.03 eV in r²SCAN+rVV10, the Raman strengths are rough, and in our test a gap of 1.2 eV gave ZnO the wrong strongest line. They grow fast as a gap narrows, so any error in the gap shows in them, and a laser of 2.33 eV that is near the real gap, or above it, gives other strengths, by resonance.", "A separate calculation of its harmonic spectrum, by frozen waves, found no imaginary mode at its own wavevectors."]}, "run_times": {"this_property": ["r²SCAN+rVV10 finite-difference Γ-point phonons with their ground state (8 atoms, 5×5×5 k-mesh): 45 s on 16 vCPUs (AMD EPYC).", "r²SCAN DFPT permittivity and Born charges with their ground state (8 atoms, 5×5×5 k-mesh, 9×9×9 k-mesh for the density and further k-points of its own for the field's response): 1.9 min on 16 vCPUs (AMD EPYC).", "r²SCAN DFPT Raman tensors and χ⁽²⁾ with their ground state (8 atoms, 4×4×4 k-mesh, 9×9×9 k-mesh for the density and further k-points of its own for the field's response): 15 min on 16 vCPUs (AMD EPYC).", "Together these used 4.8 vCPU-hours."]}}